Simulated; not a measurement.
{"formula": "AgGa2Te3I", "space_group": "Cm", "property": "effective masses", "method": {"name": "r²SCAN+rVV10 without spin–orbit coupling or phonons, as the bare bands' conductivity masses, averaged over each edge's carriers at 300 K", "program": "The DFT code and BoltzTraP2 26.3.1", "known_error": "In our tests against HSE06 with spin–orbit coupling, r²SCAN's mean masses were 8% off for the electrons of 12 semiconductors and 13% off for the holes of nine, which were mostly too light."}, "notes": ["A carrier's mass is the harmonic mean over directions.", "The distance to the next band is the least at one k-point, among the states within 0.1 eV of the edge.", "Spin–orbit coupling on its heavy atoms can change the masses markedly.", "Coordinates of k are in the reciprocal axes of the conventional cell.", "The remaining notes are on the crystal's structure and ground state.", "r²SCAN+rVV10 puts Cu's and Ag's filled d levels too high, so such a compound's gap is typically 0.6 to 1.1 eV too narrow, and can close."], "caution": "Some of these results are doubtful; see the notes after them.", "values": {"electron_mass_mₑ": 0.37, "electron_masses_by_direction_mₑ": {"along b": 0.18, "at 10° from c": 0.5, "at 10° from the normal to the bc plane": 2.0}, "electron_density_of_states_mass_mₑ": 0.69, "effective_density_of_conduction_states_at_300_K_per_cm3": 1.4e+19, "conduction_bottom_at": "zone-boundary point k = (1, 0, 0)", "distance_to_the_next_conduction_band_eV": 0.24, "hole_mass_mₑ": 0.56, "hole_masses_by_direction_mₑ": {"along b": 0.22, "along c": 1.3, "normal to the bc plane": 22}, "hole_density_of_states_mass_mₑ": 1.9, "effective_density_of_valence_states_at_300_K_per_cm3": 6.3e+19, "valence_top_at": "zone-boundary point k = (1, 0, 0)", "distance_to_the_next_valence_band_eV": 0.44}, "structure": {"cell": {"a": 14.104, "b": 4.201, "c": 7.784, "beta": 99.7}, "sites": [["Ag", "2a", 0, 0, 0], ["Ga", "2a", 0.2479, 0, 0.7051], ["Ga", "2a", 0.4933, 0, 0.4778], ["Te", "2a", 0.4346, 0, 0.7784], ["Te", "2a", 0.6841, 0, 0.5078], ["Te", "2a", 0.9245, 0, 0.2972], ["I", "2a", 0.2026, 0, 0.0139]], "relaxed_in": "r²SCAN+rVV10", "starting_structure": "a calculated one, made by putting other elements into a structure from the Materials Project or the Crystallography Open Database and relaxing it with the learned potential PET-OMat"}, "ground_state": {"method": "r²SCAN+rVV10", "program": "dft", "energy_above_hull_meV_per_atom": 22, "magnetic_order": "none"}, "notes_on_the_results": {"notes": ["HSE06 puts the conduction bottom at Γ, so the electrons' masses may differ from these.", "HSE06 puts the valence top at Γ, so the holes' masses may differ from these."]}, "run_times": {"this_property": ["r²SCAN+rVV10 single point with band energies, 5 runs (7 atoms, 108 k-points): from 14 s (bands at 69 k-points) to 29 s (bands at 256 k-points) on 16 vCPUs, summing to 1.8 min.", "BoltzTraP2, band interpolation and Boltzmann transport (7 atoms, 3 bands, 515 irreducible k-points): 4 s on 4 vCPUs (AMD EPYC).", "Together these used 29 vCPU-minutes."]}}